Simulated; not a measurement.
{"step": "SiH2Cl2* → SiHCl2* + H*", "face": "Ti₅Si₃(0001)", "about": "Part of a network of reactions for the thermal atomic layer deposition of Ti5Si3 on itself. The slab was cut from the crystal at rev-vdW-DF2's lattice (a = 7.444, c = 5.105 Å), and is 7.7 Å thick, with its lowest 53% of atoms held and Si and Ti outermost. In rev-vdW-DF2 it had the lowest surface energy of 13 endings of 3 low-index faces that aren't polar, each in its smallest cell, at chemical potentials midway between those of the film's equilibria with its two neighbouring solids. It's a magnet in rev-vdW-DF2, with up to 0.3 μB on an atom, and the learned potentials that proposed its structures take no spin. In rev-vdW-DF2's tests of this slab with Cl, CO and an adatom, a finer k-mesh than the energies' moved an energy of adsorption by up to 0.005 eV (0.2%), and more held layers by 0.08 eV (3.8%), where the percentages are of those energies' mean size. The moments lie in the slab's held underside, and the calculated crystal has none. They vary by a few μB a cell with the method and the k-mesh, at little cost in energy. r²SCAN+rVV10 would make the clean slab a stronger magnet, and 10 meV an atom lower than without spin, but that state isn't used.", "method": "Plane-wave PAW DFT in our DFT code. rev-vdW-DF2 made the structures and vibrations, from starts that learned potentials proposed, and r²SCAN+rVV10, optB88-vdW and RPBE are single points on those structures. optB88-vdW is close kin to rev-vdW-DF2, so their agreement shows little, and RPBE has no dispersion, so it binds large fragments too weakly. A star marks what is adsorbed. Each fragment is alone in its cell on a clean face, where a film that grows is crowded and rough. Energies are electronic, with no zero-point energy unless they say so. The slab is Ti54Si36, with its lowest 48 atoms held, in a cell of 1.44 nm² by 25 Å, with a dipole correction. Its k-mesh is 2×2 shifted for structures and 3×3 shifted for energies, which are extrapolated from a Gaussian smearing of 0.2 eV. Each energy had a search for lower electronic states. rev-vdW-DF2's also tested for a magnet, and the other methods have spin only where it found one. Wavenumbers are with the slab held still, so by the reduced mass the stretch of a bond to one of its atoms is too low, by up to about half where that atom is much the lighter. Reactants and products are each at their lowest found, and apart, from runs that aren't among those timed here. For a metal complex that any cycle doses, a whole silane, H2, O2, O3 and N2O, that is only among the forms in which it lands from the gas. Free molecules and solids were relaxed in rev-vdW-DF2 too, in cells and meshes of their own, and each method has one cutoff for them and the slab. Atoms count as bonded within 1.22 times the sum of their covalent radii plus 0.1 Å, and hollows of different stacking aren't told apart.", "search": "The learned potential PET-MAD began 18 scans and 40 guesses with the bonds half made, and refined the lowest, which it also tried at 24 other places. Another learned potential climbed from 32 copies of the lowest tops. DFT tried 1 of the lowest paths, and a lower one may exist. Moves between sites and conformers are taken to be faster than the step. One calculator jumped between all these structures, which is the likely cause of any warning on its trajectory's energy.", "known_errors": ["Against 15 barriers of small molecules on Ru, Rh, Ir and NiAl, derived from measurements (three are those of functionals that match molecular beams, one of them RPBE), the mean absolute error was 0.41 eV (46% of the mean size) in rev-vdW-DF2, 0.50 (55%) in r²SCAN+rVV10, 0.35 (39%) in optB88-vdW and 0.16 (18%) in RPBE. On average rev-vdW-DF2 put the 7 from the gas 0.56 eV (77%) too low, the 5 splittings on the surface 0.29 eV (31%) too low and the 3 recombinations 0.28 eV (22%) too high. In rev-vdW-DF2, 29 differences between them of over 0.2 eV (0.87 on average) were 58% off, and 86% had the right sign. So rev-vdW-DF2 missed our pass mark (0.2 eV and 25%, with differences under 50% off and 85% right in sign). RPBE met it. Trends between faces are barely tested. No measured case had a halogen, a precursor or a large ligand, or was on Mo or a silicide.", "A random 162 steps were searched again on PET-MAD alone, about three times as hard and from another seed. In rev-vdW-DF2 its top was over 0.1 eV lower (about 14% of a typical barrier) in 24, and that much higher in 11. Only 10 of the lower ones were converged saddles that lead to the products, and those were at most 0.5 eV lower.", "As a test of the program alone, VASP made r²SCAN+rVV10 single points on the same structures for 1099 steps of smaller fragments without spin. Its barriers differed from our DFT code's by a mean 0.004 eV (0.6% of their mean size), and by at most 0.03."], "outcome": "The top is a saddle that was converged on DFT's forces, with a negative curvature along its mode. DFT relaxations from its two sides gave the structures before and after it. Those could stop at 0.05 eV/Å, so either may be a shelf and no true minimum.", "top_above_the_reactants_eV": {"rev-vdW-DF2": 0.4, "r²SCAN+rVV10": 0.44, "optB88-vdW": 0.41, "RPBE": 0.44, "range": "0.04 eV, 9% of their mean size (0.04 eV without RPBE)"}, "top_above_the_free_molecule_eV": {"rev-vdW-DF2": -2.3, "r²SCAN+rVV10": -2.39, "optB88-vdW": -2.19, "RPBE": -1.24, "range": "1.15 eV, 57% of their mean size (0.20 eV without RPBE)", "signs": "agree"}, "reaction_energy_eV": {"rev-vdW-DF2": -1.22, "r²SCAN+rVV10": -1.27, "optB88-vdW": -1.19, "RPBE": -1.01, "range": "0.26 eV, 22% of their mean size (0.08 eV without RPBE)", "signs": "agree"}, "rates": {"about": "By transition-state theory, at kT/h over the highest in free energy of the top and the two sides, with no tunnelling, diffusion or count of equivalent paths. Where two fragments meet, a constant is per site, and is to be multiplied by both coverages. The adsorbate's atoms vibrate harmonically on a rigid slab, with imaginary modes and those under 50 cm⁻¹ raised to that, which understates the entropy of what is loosely bound.", "°C": [200, 300, 400], "forward": {"rev-vdW-DF2_zero_point_change_to_the_top_eV": -0.06, "rev-vdW-DF2_prefactor_over_the_top_at_300_°C_per_s": "4.7e+12", "log10_rate_constant_per_s": {"rev-vdW-DF2": [9.0, 9.7, 10.2], "r²SCAN+rVV10": [8.5, 9.3, 9.8], "optB88-vdW": [8.9, 9.6, 10.1], "RPBE": [8.5, 9.3, 9.8], "range": [0.5, 0.4, 0.4], "range_without_RPBE": [0.5, 0.4, 0.4]}}, "backward": {"rev-vdW-DF2_zero_point_change_to_the_top_eV": -0.04, "rev-vdW-DF2_prefactor_over_the_top_at_300_°C_per_s": "6.5e+12", "log10_rate_constant_per_s": {"rev-vdW-DF2": [-4.0, -1.1, 1.0], "r²SCAN+rVV10": [-5.1, -1.9, 0.3], "optB88-vdW": [-3.9, -1.0, 1.1], "RPBE": [-2.3, 0.4, 2.2], "range": [2.8, 2.3, 1.9], "range_without_RPBE": [1.2, 0.9, 0.8]}}, "from_the_gas": {"about": "Of an ideal gas that is trapped at every collision, and then either leaves or takes this step, on 15 sites a nm².", "collisions_per_site_and_s_at_10_Pa": [8000.0, 7300.0, 6700.0], "log10_chance_per_collision": {"rev-vdW-DF2": [0.0, 0.0, 0.0], "r²SCAN+rVV10": [0.0, 0.0, 0.0], "optB88-vdW": [0.0, 0.0, 0.0], "RPBE": [0.0, 0.0, 0.0], "range": [0.0, 0.0, 0.0], "range_without_RPBE": [0.0, 0.0, 0.0]}}}, "in_rev-vdW-DF2": {"apart": {"SiH2Cl2*": "Cl to 1 Ti; Si to 3 Ti; H to 1 Ti (×2)", "SiHCl2*": "Cl to 1 Ti (×2); Si to 3 Ti", "H*": "H to 3 Ti"}, "along_the_path": {"before": {"eV_against_the_top_on_the_structures_mesh": -0.38, "parting_Si2–H3_Å": 1.64, "bonded": "Cl to 1 Ti; Si to 3 Ti; H to 1 Ti (×2)"}, "top": {"eV_against_the_top_on_the_structures_mesh": 0.0, "parting_Si2–H3_Å": 2.19, "bonded": "Cl to 1 Ti; Si to 3 Ti; H to 1 Si and 1 Ti; H to 1 Ti"}, "after": {"eV_against_the_top_on_the_structures_mesh": -0.19, "parting_Si2–H3_Å": 2.16, "bonded": "Cl to 1 Ti (×2); Si to 3 Ti; H to 1 Si and 2 Ti"}}, "at_the_top": {"bonds_to_the_slab_Å": {"Cl1–Ti(s)": [2.54], "Si2–Ti(s)": [2.51, 2.59, 2.85], "H3–Si(s)": [1.72], "H3–Ti(s)": [1.88], "H4–Ti(s)": [1.97]}, "own_bonds_Å": {"Cl1–Si2": 2.23, "Si2–H4": 1.58, "Si2–Cl5": 2.08}, "bader_charge_e": -1.32, "bader_charges_e": {"Cl1": -0.71, "Si2": 1.3, "H3": -0.54, "H4": -0.64, "Cl5": -0.72}, "work_function_eV": {"clean": 4.54, "with_it": 4.79}, "d_band_centre_of_the_bonded_atoms_when_clean_eV": 0.95, "moment_of_the_cell_μB": {"clean": 2.07, "with_it": 1.41}, "largest_move_of_a_slab_atom_Å": 0.16, "wavenumbers_cm-1": "13 64 84 111 166 213 228 341 408 507 598 809 1116 1259 1674", "structure_Å": "Cl1 0.00 0.00 2.46; Si2 1.77 -1.14 1.74; H3 0.13 -2.45 1.10; H4 2.90 -0.04 1.78; Cl5 2.18 -2.24 3.46; Ti(s) -0.17 -0.07 -0.07; Ti(s) 1.45 -2.85 -0.18; Ti(s) 3.04 -0.14 -0.18; Si(s) -1.09 -2.58 -0.10"}}, "doubts": ["Some of these results are doubtful; see the notes after them."], "notes_on_the_results": {"doubts": ["SiH2Cl2* has no spin in r²SCAN+rVV10, which would make the slab a stronger magnet. Its energy includes rev-vdW-DF2's change with spin less the clean slab's, of -0.01 eV.", "SiH2Cl2* had the program's warning on its electronic state: unconfirmed state.", "SiHCl2* has no spin in r²SCAN+rVV10, which would make the slab a stronger magnet. Its energy includes rev-vdW-DF2's change with spin less the clean slab's, of -0.01 eV.", "SiHCl2* had the program's warning on its electronic state: unconfirmed state.", "H* has no spin in r²SCAN+rVV10, which would make the slab a stronger magnet. Its energy includes rev-vdW-DF2's change with spin less the clean slab's, of -0.03 eV.", "H* had the program's warning on its electronic state: changed order, unconfirmed state.", "On a rigid slab the saddle has no imaginary mode, so its lowest one is left out of the rates.", "The top has no spin in r²SCAN+rVV10, which would make the slab a stronger magnet. Its energy includes rev-vdW-DF2's change with spin less the clean slab's, of -0.02 eV.", "The top had the program's warning on its electronic state: unconfirmed state.", "On PET-MAD the molecule broke as it landed in 50 of 112 tries, so it probably also has a faster way to split than this one."]}, "run_times": ["a search for a fragment's poses with the learned potential PET-MAD (95 atoms): 859 s on 16 vCPUs (AMD EPYC).", "a search for a step's saddles with the learned potential PET-MAD (95 atoms): 621 s on 16 vCPUs (Intel Xeon).", "rev-vdW-DF2 search for a saddle and its ends in our DFT code, with the learned potential PET-MAD choosing the steps (95 atoms): 1,988 s on 16 vCPUs (Intel Xeon).", "rev-vdW-DF2 relaxation of a slab in our DFT code (90 atoms): 360 s on 16 vCPUs (AMD EPYC).", "rev-vdW-DF2 single point on a slab in our DFT code, with a search for lower electronic states, 5 runs (90 to 95 atoms): 38 to 9,352 s each on 16 vCPUs (AMD EPYC, Intel Xeon).", "r²SCAN+rVV10 single point on a slab in our DFT code, with a search for lower electronic states, 2 runs (90 to 95 atoms): 334 to 625 s each on 16 vCPUs (Intel Xeon).", "optB88-vdW single point on a slab in our DFT code, with a search for lower electronic states, 2 runs (90 to 95 atoms): 889 to 1,672 s each on 16 vCPUs (AMD EPYC).", "RPBE single point on a slab in our DFT code, with a search for lower electronic states, 2 runs (90 to 95 atoms): 909 to 1,175 s each on 16 vCPUs (AMD EPYC, Intel Xeon).", "searches for saddles and their ends with a learned potential, and not DFT (95 atoms): 13 s on one shared H100.", "rev-vdW-DF2 force constants of an adsorbate by finite differences in our DFT code (95 atoms): 1,722 s on 16 vCPUs (Intel Xeon)."]}